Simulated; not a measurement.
{"formula": "Sc6GaTe5", "space_group": "C2/m", "property": "relaxed structure and formation energy", "method": {"name": "r²SCAN+rVV10", "program": "dft"}, "notes": ["A learned potential took the relaxation's first steps, and DFT finished it. No distortion of lower symmetry was looked for, except any that an order of spins or orbitals brings, so the crystal may be unstable against one.", "The values with spin–orbit coupling rest on a further run, with no atom moved. All the others leave it out.", "The hull is built from a list of measured and predicted phases of these elements, in the same method. Most of those were relaxed by a learned potential and then loosely by DFT, which in a few left the potential's cell as it was.", "In our tests the cohesive energies of 22 transition metals missed by 0.4 eV per atom on average, and a compound carries its elements' errors in proportion.", "The states at the Fermi level are averaged over about 0.1 eV.", "A label such as Sc1 counts that element's sites, in the structure's order.", "The formation energy is relative to hcp Sc (ferromagnetic in r²SCAN+rVV10, unlike the real metal; the moments lower that metal by about 40 meV per Sc atom), α-Ga and trigonal Te.", "Our list of phases has no other structure of this formula, so none was compared."], "values": {"formation_energy_eV_per_atom": -1.247, "energy_above_hull_meV_per_atom": 20, "cohesive_energy_eV_per_atom": 4.65, "band_gap_eV": 0.0, "states_at_fermi_level_per_eV_per_atom": 0.55, "unenhanced_sommerfeld_coefficient_mJ_per_K2_per_mol_of_atoms": 1.3, "density_g_per_cm3": 5.49, "volume_Å3_per_atom": 24.63, "magnetic_order": "none", "formation_energy_with_spin_orbit_eV_per_atom": -1.24, "band_gap_with_spin_orbit_eV": 0.0, "states_at_fermi_level_with_spin_orbit_per_eV_per_atom": 0.55, "dimensions_of_bonding": 3, "is_polar": false, "nearest_neighbours_Å": {"Sc–Ga": 2.67, "Sc–Te": 2.92}, "neighbours": {"Sc1": "1 Ga at 2.68 Å and 5 Te (2 at 2.94, 2 at 2.95 and 1 at 3.14 Å)", "Sc2": "1 Ga at 2.67 Å and 5 Te at 2.92 to 3.07 Å", "Ga": "6 Sc (4 at 2.67 and 2 at 2.68 Å) [octahedron]", "Te1": "6 Sc (4 at 2.92 and 2 at 3.14 Å)", "Te2": "6 Sc (2 at 2.93 and 4 at 2.94 Å)", "Te3": "6 Sc (2 at 2.92, 2 at 2.95 and 2 at 3.07 Å)"}, "shortest_distances_of_other_pairs_Å": {"Sc–Sc": 3.75}, "lowest_mixture_of_other_formulas": [{"formula": "Sc7Te8", "space_group": "P-1", "share_of_atoms": 0.625, "formation_energy_eV_per_atom": -1.423, "structure_is_from": "our own calculations"}, {"formula": "Sc5Ga2Te2", "space_group": "Cmce", "share_of_atoms": 0.375, "formation_energy_eV_per_atom": -1.006, "structure_is_from": "Alexandria"}], "energy_above_that_mixture_meV_per_atom": 20}, "structure": {"cell": {"a": 7.14, "b": 12.329, "c": 7.126, "beta": 109.52}, "sites": [["Sc", "4i", 0.2237, 0, 0.763], ["Sc", "8j", 0.2288, 0.1528, 0.2308], ["Ga", "2a", 0, 0, 0], ["Te", "2d", 0, 0.5, 0.5], ["Te", "4g", 0, 0.3353, 0], ["Te", "4h", 0, 0.175, 0.5]], "relaxed_in": "r²SCAN+rVV10", "before_relaxation": {"source": "a calculated one from the Alexandria database", "space_group": "C2/m", "cell": {"a": 7.172, "b": 12.396, "c": 7.164, "beta": 109.44}, "sites": [["Sc", "4i", 0.2237, 0, 0.7613], ["Sc", "8j", 0.2288, 0.1534, 0.2305], ["Ga", "2a", 0, 0, 0], ["Te", "2d", 0, 0.5, 0.5], ["Te", "4g", 0, 0.3358, 0], ["Te", "4h", 0, 0.1756, 0.5]]}}, "notes_on_the_results": {"notes": ["Through its 5 Te, each Sc shares edges with 8 Sc, and corners with 9 Sc (Sc–Te–Sc 79 to 180°). That count leaves out Ga.", "The relaxed crystal is itself among the listed phases, one from Alexandria.", "No lower state came from starting with parallel or opposed spins. The first, coarse run had moments, which died in the relaxation."], "on_the_method": {"known_error": "On compounds with a large volume per atom in our tests, it missed measured formation enthalpies by 0.06 eV per atom and volumes by 1.7% on average. Its competing phases and elements may have used any of our builds. Put on one zero, their energies agreed within 0.13 meV per atom in nine of ten, but about one magnetic run in fifty ended in another state."}}, "run_times": {"relaxation_and_ground_state": ["The learned potential PET-MAD, first guess at the structure, which DFT may not use (12 atoms): 17 s on 4 vCPUs (AMD EPYC).", "r²SCAN+rVV10 single point (12 atoms, 36 k-points, spin-polarised): 27 s on 4 vCPUs (AMD EPYC).", "r²SCAN+rVV10 single point, 11 runs: from 6 s (12 atoms, 5×5×5 k-mesh, light settings) to 29 s (12 atoms, 5×5×5 k-mesh, spin-polarised, light settings) on 16 vCPUs (AMD EPYC), summing to 2.6 min.", "r²SCAN+rVV10 relaxation, 2 runs (12 atoms, 135 k-points, spin-polarised, 5 steps): 29 to 40 s each on 16 vCPUs (AMD EPYC).", "r²SCAN+rVV10 single point with band energies (12 atoms, 180 k-points, bands at 241 k-points): 19 s on 16 vCPUs (AMD EPYC).", "r²SCAN+rVV10 single point with density of states (12 atoms, 4×4×4 k-mesh, 8×8×8 k-mesh for the density of states): 12 s on 16 vCPUs (AMD EPYC).", "r²SCAN+rVV10+SOC single point with density of states (12 atoms, 4×4×4 k-mesh, 8×8×8 k-mesh for the density of states): 43 s on 16 vCPUs (AMD EPYC).", "Together these used 83 vCPU-minutes."]}}